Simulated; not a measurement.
{"formula": "SrZnMnF6", "space_group": "P312", "property": "relaxed structure and formation energy", "method": {"name": "r²SCAN+U (U = 1.7 eV on Mn)", "program": "dft", "known_error": "On oxides and halides with a U in our tests, it missed measured formation enthalpies by 0.03 eV per atom and volumes by 1% on average. Its competing phases and elements may have used one too. Put on one zero, their energies agreed within 0.13 meV per atom in nine of ten, but about one magnetic run in fifty ended in another state."}, "notes": ["A learned potential took the relaxation's first steps, and DFT finished it. No distortion of lower symmetry was looked for, except any that an order of spins or orbitals brings, so the crystal may be unstable against one.", "The hull is built from a list of measured and predicted phases of these elements, in the same method. Most of those were relaxed by a learned potential and then loosely by DFT, which in a few left the potential's cell as it was.", "The energies of the metals with a U, and of O₂, F₂ and Cl₂, each have a shift that is fitted to measured formation enthalpies.", "In our tests on fluorides of Cr and Co, the method favoured the metal's higher valence by about 0.2 eV per metal atom, which bears on the energy above the hull.", "The formation energy is relative to fcc Sr (ferromagnetic in r²SCAN, unlike the real metal; the moments lower that metal by about 8 meV per Sr atom), hcp Zn, Mn's fitted energy and F₂'s fitted energy.", "Our list of phases has no other structure of this formula, so none was compared.", "In our tests on five chlorides and bromides, the gap in r²SCAN with a U was up to 1.5 eV too narrow. We have tested no fluoride, whose gap may be several eV too narrow.", "r²SCAN+U can choose the wrong magnetic order, or give one to a crystal that really has none."], "caution": "Some of these results are doubtful; see the notes after them.", "structure": {"cell": {"a": 5.428, "c": 5.188}, "sites": [["Sr", "1a", 0, 0, 0], ["Zn", "1d", "1/3", "2/3", 0.5], ["Mn", "1f", "2/3", "1/3", 0.5], ["F", "6l", 0.0114, 0.3654, 0.283]], "relaxed_in": "r²SCAN+U (U = 1.7 eV on Mn)", "before_relaxation": {"source": "a calculated one from the Alexandria database", "space_group": "P312", "cell": {"a": 5.515, "c": 5.232}, "sites": [["Sr", "1a", 0, 0, 0], ["Zn", "1d", "1/3", "2/3", 0.5], ["Mn", "1f", "2/3", "1/3", 0.5], ["F", "6l", 0.0095, 0.3637, 0.282]]}}, "values": {"formation_energy_eV_per_atom": -3.244, "energy_above_hull_meV_per_atom": 27, "band_gap_eV": 3.56, "gap_is_direct": false, "least_direct_gap_eV": 3.63, "density_g_per_cm3": 4.04, "volume_Å3_per_atom": 14.71, "magnetic_order": "ferromagnetic", "kind_of_order_is_decided_in_this_method": false, "net_moment_μB_per_formula_unit": 5.0, "dimensions_of_bonding": 3, "is_polar": false, "nearest_neighbours_Å": {"Zn–F": 2.03, "Mn–F": 2.11, "Sr–F": 2.44}, "neighbours": {"Sr": "6 F at 2.44 Å [SrF₆ octahedron, angles 88 to 94°]", "Zn": "6 F at 2.03 Å [ZnF₆ octahedron, angles 84 to 92°]", "Mn": "6 F at 2.11 Å [MnF₆ octahedron, angles 80 to 94°]", "F": "1 Zn at 2.03 Å, 1 Mn at 2.11 Å (Zn–F–Mn 98°) and 1 Sr at 2.44 Å"}, "shortest_distances_of_other_pairs_Å": {"Zn–Mn": 3.13}, "lowest_mixture_of_other_formulas": [{"formula": "MnF2", "space_group": "P4_2/mnm", "share_of_atoms": 0.333, "formation_energy_eV_per_atom": -2.953, "structure_is_from": "the Materials Project"}, {"formula": "SrF2", "space_group": "Fm-3m", "share_of_atoms": 0.333, "formation_energy_eV_per_atom": -4.254, "structure_is_from": "the Materials Project"}, {"formula": "ZnF2", "space_group": "P4_2/mnm", "share_of_atoms": 0.333, "formation_energy_eV_per_atom": -2.605, "structure_is_from": "the Materials Project"}], "energy_above_that_mixture_meV_per_atom": 27}, "notes_on_the_results": {"notes": ["The lowest orders that were compared lie within 1 meV per magnetic atom of each other, so in this method the crystal would order only below about 10 K, if at all, unless other pairs of spins couple more strongly.", "Through its 6 F, Sr shares corners with 6 Zn and 6 Mn. Through its 6 F, Zn shares edges with 3 Mn, and corners with 6 Sr. Through its 6 F, Mn shares edges with 3 Zn, and corners with 6 Sr.", "The magnetic order is undecided, since the lowest states are too close to rank with confidence.", "The gap depends on the order: in r²SCAN+U and on the same k-points, another state, with opposed spins and no net moment, has a gap that is 0.17 eV wider.", "Occupations of the d shells' natural orbitals, out of 1 for each spin, with U = 1.7 eV on Mn: Mn, majority 1.00 × 5 and minority 0.07 × 2, 0.02 × 3.", "The band gap is indirect, from a point near k = (0.66, −0.32, 0.15) to Γ. Both edges of the gap belong to the majority spin. The least direct gap within one spin lies at Γ. Here k is in the reciprocal axes of the conventional cell."]}, "run_times": {"relaxation_and_ground_state": ["The learned potential PET-OMat, first guess at the structure, which DFT may not use (9 atoms): 8 s on 4 vCPUs (Intel Xeon).", "r²SCAN+U single point, 9 runs (spin-polarised): from 12 s (9 atoms, 81 k-points, light settings) to 30 s (9 atoms, 392 k-points) on 4 vCPUs (AMD EPYC), summing to 2.9 min.", "r²SCAN+U single point (18 atoms, 196 k-points, spin-polarised): 11 s on 16 vCPUs (AMD EPYC).", "r²SCAN+U relaxation (9 atoms, 81 k-points, spin-polarised, 5 steps): 20 s on 4 vCPUs (AMD EPYC).", "r²SCAN+U single point with band energies (9 atoms, 392 k-points, bands at 66 k-points, spin-polarised): 18 s on 16 vCPUs (AMD EPYC).", "r²SCAN+U single point with band energies, 2 runs (9 atoms, 392 k-points, spin-polarised): 29 s (bands at 15 k-points) and 30 s (bands at 12 k-points) on 4 vCPUs (AMD EPYC).", "Together these used 25 vCPU-minutes."]}}